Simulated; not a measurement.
{"formula": "Ti2RhCu3", "space_group": "Fddd", "property": "electric field gradients and quadrupole couplings", "method": {"name": "r²SCAN", "program": "dft", "known_error": "In our tests on 74 crystals, none a known magnet or with a U, 83 quadrupole couplings lay typically 10% from the measured ones, but small ones can be far off, and in four salts with nearly degenerate d orbitals Fe's Mössbauer splittings were mostly 1.6 to 3 times too large."}, "notes": ["The gradients are for atoms at rest. Vzz is the tensor's principal value of largest size. A coupling is the size of eQVzz/h, for the isotope's tabulated quadrupole moment Q (Stone, IAEA, INDC(NDS)-0833, 2021). A site's number counts its element's sites in the structure's order.", "The gradients are those of the magnetic state, whose order, uneven filling of the orbitals or slight distortion can give a site a gradient or an asymmetry that the structure's symmetry forbids. Where it makes a site's atoms differ, the largest is given. An NQR line leaves out the hyperfine field of that order, which would split it."], "caution": "Some of these results are doubtful; see the notes after them.", "values": {"sites": {"Ti": {"Vzz_1e21_V_per_m2": 2.67, "asymmetry": 0.36, "isotope": "49Ti", "quadrupole_coupling_size_MHz": 15.9, "highest_NQR_line_MHz": 3.37}, "Rh": {"Vzz_1e21_V_per_m2": -4.59, "asymmetry": 0.46}, "Cu1": {"Vzz_1e21_V_per_m2": 2.39, "asymmetry": 0.1, "Vzz_axis": "along b", "isotope": "63Cu", "quadrupole_coupling_size_MHz": 12.7, "highest_NQR_line_MHz": 6.36}, "Cu2": {"Vzz_1e21_V_per_m2": 0.92, "asymmetry": 0.9, "Vzz_axis": "at 90° to its shortest bond (to Cu)", "isotope": "63Cu", "quadrupole_coupling_size_MHz": 4.9, "highest_NQR_line_MHz": 2.76}}}, "structure": {"origin_choice": 2, "cell": {"a": 5.333, "b": 7.599, "c": 15.945}, "sites": [["Ti", "16g", 0.125, 0.125, 0.3023], ["Rh", "8a", 0.125, 0.125, 0.125], ["Cu", "8b", 0.125, 0.125, 0.625], ["Cu", "16g", 0.125, 0.125, 0.4659]], "relaxed_in": "r²SCAN", "starting_structure": "a calculated one from the Alexandria database"}, "ground_state": {"method": "r²SCAN", "program": "dft", "energy_above_hull_meV_per_atom": 80, "magnetic_order": "ferromagnetic", "kind_of_order_is_decided_in_this_method": false}, "notes_on_the_results": {"notes": ["By Löwdin's projections, Cu1's d orbitals hold 9.67 electrons, and dxy + dx²−y² − (dxz + dyz)/2 − dz² is +0.01, with z along the axis of Vzz; Cu2's d orbitals hold 9.69 electrons, and dxy + dx²−y² − (dxz + dyz)/2 − dz² is +0.02, with z along the axis of Vzz. These counts move charge from anions to cations, so they compare only between sites with like neighbours, and to about 0.03 electron. A positive imbalance makes Vzz more positive, but uneven p orbitals, which aren't counted, often outweigh it.", "At Ti and Rh, a coarser mesh of k-points may change the gradient by up to a quarter, or by 0.04 × 10²¹ V/m² where it is small.", "Where the asymmetry is near 1, Vzz's sign and axis say little.", "The remaining notes are on the crystal's structure and ground state.", "The magnetic order is undecided, since the lowest states are too close to rank with confidence. DFT often gives a metal weak moments that the real one lacks, so this one's may not be real."]}, "run_times": {"this_property": ["r²SCAN single point with electric field gradients, 2 runs (12 atoms, spin-polarised): 68 s (720 k-points) and 2.5 min (1,152 k-points) on 16 vCPUs (Intel Xeon).", "r²SCAN single point (12 atoms, 768 k-points, spin-polarised): 80 s on 16 vCPUs (Intel Xeon).", "Together these used 79 vCPU-minutes."]}}